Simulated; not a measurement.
{"material": "VPd₂ on InGaAs₂(110)", "family": "metallic compounds on III–V and II–VI semiconductors", "design": {"semiconductor": "InGaAs2", "face": "(110)", "contact": "VPd2"}, "name": "VPd₂ on InGaAs₂(110)", "semiconductor": "InGaAs2", "semiconductor_face": "(110)", "contact": "VPd2", "contact_structure": "relaxed from COD 1523676", "contact_space_group": "Immm", "spin": "none, so any magnetic order is left out", "terminating_element": null, "segregated_element": null, "method": "Periodic cells of alternating semiconductor and contact, each with two interfaces and its own orientation of the contact, which takes the strain. The learned potential PET-MAD chose each cell's endings and arrangement. Our DFT code then relaxed all but the semiconductor's middle in r²SCAN (PAW, 480 eV). A barrier joins r²SCAN's Fermi level to the bulk's HSE06 band edges through the electrostatic potential in that middle, with spin–orbit coupling in the valence edge. It and the interface energy are means of the cell's two interfaces. The interface energy is against the bulk semiconductor and the strained contact, whose strain energy is the learned potential's, at the chemical potentials given, which are in the middle of any range that is left free, and against the pure element for any added atoms. That with no reservoir has each cell at the potentials that favour it least, of those that the two crystals allow with the difference between the two mixed elements held as given. A relaxation has settled once its forces are under 0.12 eV/Å and the next step promises under 0.03 eV, or once they are under 0.35 eV/Å and two steps have gained under 0.03 eV.", "check_against_measurements": {"summary": "This method failed its comparison with measurements on such contacts. Against 47 published barriers of cleanly laid contacts on III–V crystals, nearly all pure metals and two on an antimony-covered face, it was 0.30 eV off (root mean square), and 0.19 eV too low on average. The difference between two contacts on one crystal was 0.22 eV off, which is worse than the 0.17 eV of predicting none, though the difference between two semiconductors under one metal did beat that. These compounds, the ordered alloys and interface energies are unchecked. So these values are this method's, and aren't known to be a real contact's.", "properties": {}}, "notes": ["arsenic's chemical potential is against its layers as r²SCAN relaxed them, which lie much further apart than in grey arsenic", "every interface is clean and at 0 K; the search lets the outer 3 to 4 Å of each crystal mix, which for a reactive metal can take up most or all of the contact, as that may be only 11 Å thick", "the search is short and can miss the lowest arrangement, and the barriers have no image lowering or band bending", "the k-mesh is shifted to leave out the zone's centre, so states at a band's very edge aren't sampled; a negative barrier means that the Fermi level lies in the band, and its size is rough", "VASP supplied the band edges' small steps from the k-mesh to the true extrema, and the spin–orbit shift", "the two mixed elements' chemical potentials differ as the energies of formation of InAs and GaAs do, or as nearly as the contact allows", "InGaAs₂ is an ordered crystal, which stands for the alloy with equal parts"], "caution": "Some of these results are doubtful; see the notes after them.", "electron_barrier_eV": 0.03, "hole_barrier_eV": 0.49, "hse06_band_gap_eV": 0.52, "interface_energy_J_per_m2": 0.37, "interface_energy_with_no_reservoir_J_per_m2": 0.66, "values_are": "means over the cells", "cells_without_a_result": 0, "barrier_standard_error_eV": 0.07, "barrier_standard_error_is": "from the 0.14 eV by which such a contact's cells usually scatter", "chemical_potentials_against_the_elements_eV": {"In": -0.36, "Ga": -0.49, "As": -0.36, "V": -0.42, "Pd": -0.21}, "cells": [{"contact_face": "(101)", "contact_strains_percent": [4.7, -4.4], "area_angstrom2": 49.2, "formula": "As28Ga14In14Pd32V12", "electron_barrier_eV": 0.08, "hole_barrier_eV": 0.44, "interface_energy_J_per_m2": 0.24, "rough_electron_barriers_at_the_semiconductors_upper_and_lower_faces_from_the_field_in_its_middle_eV": [0.03, 0.14], "k_mesh": [4, 4, 1], "largest_force_eV_per_angstrom": 0.104, "relaxation_settled": true, "thickest_mixed_layer_angstrom": 2.0, "contact_atoms": 44, "contact_atoms_over_3.6_angstrom_from_the_semiconductors": 22, "structure_from_the_learned_potential": {"lattice_angstrom": [[4.154, 5.92, 0.0], [-4.154, 5.92, 0.0], [1.77, 0.424, 40.985]], "species": ["Pd", "Pd", "Pd", "V", "V", "V", "Pd", "Pd", "Pd", "Pd", "Pd", "As", "In", "Pd", "In", "As", "Pd", "Pd", "Ga", "As", "Ga", "As", "As", "As", "In", "In", "Ga", "Ga", "As", "As", "As", "In", "As", "In", "Ga", "As", "Ga", "As", "As", "In", "As", "In", "Ga", "As", "Ga", "As", "As", "In", "As", "In", "Ga", "As", "Ga", "As", "As", "As", "In", "In", "Ga", "Ga", "As", "As", "As", "In", "As", "In", "Ga", "Ga", "As", "Pd", "As", "Pd", "Pd", "Pd", "Pd", "Pd", "V", "V", "V", "Pd", "Pd", "Pd", "Pd", "Pd", "Pd", "V", "V", "V", "Pd", "Pd", "Pd", "Pd", "Pd", "Pd", "V", "V", "V", "Pd", "Pd", "Pd"], "cartesian_positions_angstrom": [[-0.083, 6.818, -17.789], [-0.091, 2.979, -17.783], [-0.173, 10.85, -17.57], [-1.764, 4.887, -17.162], [2.456, 7.019, -17.115], [-1.73, 8.663, -17.063], [1.498, 4.837, -16.006], [0.576, 8.82, -15.929], [-3.433, 7.027, -15.84], [-0.794, 3.369, -15.182], [-0.65, 6.307, -15.165], [-2.683, 4.949, -14.763], [1.894, 7.156, -14.297], [-0.81, 10.903, -13.917], [-1.42, 8.352, -13.728], [0.698, 4.462, -13.477], [0.088, 1.807, -12.983], [1.227, 9.348, -12.814], [0.155, 11.433, -11.618], [-1.989, 7.093, -11.426], [0.189, 5.856, -11.372], [2.135, 7.413, -11.44], [0.078, 4.517, -9.316], [-0.066, 10.5, -9.335], [-2.044, 8.777, -9.382], [2.058, 8.997, -9.343], [0.03, 5.917, -7.259], [-0.025, 11.868, -7.258], [2.07, 7.325, -7.298], [-2.065, 7.254, -7.263], [0.0, 10.478, -5.193], [-2.077, 8.88, -5.193], [0.0, 4.557, -5.193], [-2.077, 2.96, -5.193], [-4.154, 5.92, -3.116], [-2.077, 7.283, -3.116], [0.0, 5.92, -3.116], [2.077, 7.283, -3.116], [0.0, 10.478, -1.038], [-2.077, 8.88, -1.038], [0.0, 4.557, -1.038], [-2.077, 2.96, -1.038], [-4.154, 5.92, 1.038], [-2.077, 7.283, 1.038], [0.0, 5.92, 1.038], [2.077, 7.283, 1.038], [0.0, 10.478, 3.116], [-2.077, 8.88, 3.116], [0.0, 4.557, 3.116], [-2.077, 2.96, 3.116], [-4.154, 5.92, 5.193], [-2.077, 7.283, 5.193], [0.0, 5.92, 5.193], [2.077, 7.283, 5.193], [-0.002, 4.5, 7.167], [-0.004, 10.479, 7.298], [2.056, 8.853, 7.312], [-2.064, 8.85, 7.31], [-0.001, 5.877, 9.159], [0.003, 11.831, 9.38], [-2.043, 7.242, 9.413], [2.044, 7.239, 9.419], [-0.103, 4.261, 10.968], [-1.989, 8.868, 11.49], [0.049, 10.562, 11.52], [1.881, 8.635, 11.674], [0.582, 5.416, 12.917], [3.301, 5.36, 13.78], [-1.112, 7.42, 13.863], [1.52, 7.299, 14.083], [-0.994, 3.304, 14.154], [1.527, 3.448, 14.301], [-2.542, 5.359, 14.399], [-0.093, 9.29, 15.365], [-0.124, 1.328, 15.389], [-0.047, 5.38, 15.449], [-1.778, 7.279, 16.337], [2.387, 5.31, 16.399], [-1.822, 3.367, 16.47], [0.769, 7.317, 17.096], [0.758, 3.333, 17.098], [-3.397, 5.33, 17.104], [-0.933, 5.338, 18.041], [-0.925, 9.263, 17.994], [3.227, 7.301, 18.018], [1.588, 5.322, 18.866], [1.563, 9.269, 18.976], [-2.58, 7.302, 18.906], [-0.038, 11.245, 19.709], [-0.047, 3.363, 19.728], [-0.046, 7.293, 19.737], [-1.736, 5.334, 20.666], [-1.704, 9.271, 20.592], [2.452, 7.296, 20.601], [0.835, 5.323, 21.396], [0.82, 9.253, 21.452], [0.815, 1.395, 21.432], [3.367, 5.316, 22.296], [-0.857, 3.374, 22.352], [-0.858, 7.284, 22.371]]}, "structure_relaxed_in_r2scan": {"lattice_angstrom": [[4.154, 5.92, 0.0], [-4.154, 5.92, 0.0], [1.837, 0.418, 40.98]], "species": ["Pd", "Pd", "Pd", "V", "V", "V", "Pd", "Pd", "Pd", "Pd", "Pd", "As", "In", "Pd", "In", "As", "Pd", "Pd", "Ga", "As", "Ga", "As", "As", "As", "In", "In", "Ga", "Ga", "As", "As", "As", "In", "As", "In", "Ga", "As", "Ga", "As", "As", "In", "As", "In", "Ga", "As", "Ga", "As", "As", "In", "As", "In", "Ga", "As", "Ga", "As", "As", "As", "In", "In", "Ga", "Ga", "As", "As", "As", "In", "As", "In", "Ga", "Ga", "As", "Pd", "As", "Pd", "Pd", "Pd", "Pd", "Pd", "V", "V", "V", "Pd", "Pd", "Pd", "Pd", "Pd", "Pd", "V", "V", "V", "Pd", "Pd", "Pd", "Pd", "Pd", "Pd", "V", "V", "V", "Pd", "Pd", "Pd"], "cartesian_positions_angstrom": [[-0.111, 6.794, -17.767], [-0.115, 3.009, -17.756], [-0.188, 10.847, -17.565], [-1.782, 4.899, -17.145], [2.464, 7.0, -17.2], [-1.743, 8.677, -17.114], [1.546, 4.832, -16.009], [0.53, 8.783, -15.949], [-3.485, 7.033, -15.851], [-0.776, 3.414, -15.152], [-0.626, 6.244, -15.125], [-2.76, 4.937, -14.833], [1.929, 7.154, -14.372], [-0.856, 10.888, -13.835], [-1.443, 8.329, -13.771], [0.715, 4.46, -13.43], [0.04, 1.769, -12.97], [1.243, 9.348, -12.88], [0.215, 11.418, -11.592], [-1.982, 7.113, -11.414], [0.194, 5.887, -11.398], [2.125, 7.45, -11.45], [0.084, 4.545, -9.319], [-0.037, 10.496, -9.309], [-2.039, 8.797, -9.384], [2.095, 8.982, -9.327], [0.032, 5.914, -7.26], [-0.01, 11.864, -7.254], [2.082, 7.316, -7.285], [-2.058, 7.262, -7.264], [0.0, 10.478, -5.193], [-2.077, 8.88, -5.193], [0.0, 4.557, -5.193], [-2.077, 2.96, -5.193], [-4.154, 5.92, -3.116], [-2.077, 7.283, -3.116], [0.0, 5.92, -3.116], [2.077, 7.283, -3.116], [0.0, 10.478, -1.038], [-2.077, 8.88, -1.038], [0.0, 4.557, -1.038], [-2.077, 2.96, -1.038], [-4.154, 5.92, 1.038], [-2.077, 7.283, 1.038], [0.0, 5.92, 1.038], [2.077, 7.283, 1.038], [0.0, 10.478, 3.116], [-2.077, 8.88, 3.116], [0.0, 4.557, 3.116], [-2.077, 2.96, 3.116], [-4.154, 5.92, 5.193], [-2.077, 7.283, 5.193], [0.0, 5.92, 5.193], [2.077, 7.283, 5.193], [-0.0, 4.499, 7.16], [-0.003, 10.484, 7.294], [2.056, 8.852, 7.304], [-2.06, 8.843, 7.314], [0.008, 5.87, 9.15], [-0.005, 11.824, 9.383], [-2.044, 7.231, 9.405], [2.045, 7.24, 9.387], [-0.109, 4.238, 10.946], [-1.99, 8.854, 11.498], [0.039, 10.562, 11.523], [1.882, 8.636, 11.656], [0.532, 5.418, 12.899], [3.276, 5.373, 13.826], [-1.154, 7.443, 13.928], [1.493, 7.294, 14.064], [-1.059, 3.3, 14.2], [1.489, 3.47, 14.288], [-2.56, 5.356, 14.369], [-0.106, 9.291, 15.36], [-0.136, 1.342, 15.388], [-0.047, 5.373, 15.446], [-1.79, 7.299, 16.387], [2.375, 5.307, 16.46], [-1.825, 3.381, 16.524], [0.764, 7.322, 17.092], [0.755, 3.333, 17.113], [-3.4, 5.343, 17.082], [-0.935, 5.34, 18.049], [-0.915, 9.262, 18.008], [3.223, 7.314, 18.032], [1.596, 5.33, 18.864], [1.575, 9.262, 18.969], [-2.572, 7.317, 18.915], [-0.018, 11.246, 19.683], [-0.047, 3.374, 19.745], [-0.04, 7.29, 19.751], [-1.716, 5.329, 20.679], [-1.688, 9.274, 20.601], [2.469, 7.303, 20.612], [0.855, 5.328, 21.374], [0.843, 9.246, 21.451], [0.844, 1.415, 21.392], [3.414, 5.323, 22.26], [-0.826, 3.374, 22.362], [-0.832, 7.287, 22.371]]}}, {"contact_face": "(001)", "contact_strains_percent": [4.0, 2.5], "area_angstrom2": 98.4, "formula": "As50Ga27In24Pd75V27", "electron_barrier_eV": -0.04, "hole_barrier_eV": 0.56, "interface_energy_J_per_m2": 0.34, "rough_electron_barriers_at_the_semiconductors_upper_and_lower_faces_from_the_field_in_its_middle_eV": [0.06, -0.14], "depth_of_the_deepest_atom_whose_bonding_differs_from_the_bulks_angstrom": 4.2, "k_mesh": [4, 2, 1], "largest_force_eV_per_angstrom": 0.063, "relaxation_settled": true, "thickest_mixed_layer_angstrom": 2.7, "contact_atoms": 102, "contact_atoms_over_3.6_angstrom_from_the_semiconductors": 57, "structure_from_the_learned_potential": {"lattice_angstrom": [[8.308, 0.0, 0.0], [0.0, 11.84, 0.0], [-1.372, 3.547, 40.467]], "species": ["V", "V", "V", "V", "V", "V", "V", "V", "V", "Pd", "Pd", "Pd", "Pd", "Pd", "Pd", "Pd", "Pd", "Pd", "Pd", "Pd", "Pd", "Pd", "Pd", "Pd", "Pd", "Pd", "Pd", "As", "As", "As", "Ga", "As", "Ga", "Ga", "Pd", "In", "Pd", "As", "As", "As", "In", "As", "In", "In", "Ga", "As", "Ga", "Ga", "Ga", "As", "As", "As", "As", "In", "As", "In", "As", "In", "As", "In", "Ga", "As", "Ga", "As", "Ga", "As", "Ga", "As", "As", "In", "As", "In", "As", "In", "As", "In", "Ga", "As", "Ga", "As", "Ga", "As", "Ga", "As", "As", "In", "As", "In", "As", "In", "As", "In", "Ga", "As", "Ga", "As", "Ga", "As", "Ga", "As", "As", "As", "As", "As", "In", "In", "In", "In", "Ga", "Ga", "Ga", "Ga", "As", "As", "As", "As", "As", "In", "As", "As", "In", "As", "In", "In", "Pd", "Pd", "Pd", "Ga", "Ga", "Ga", "Pd", "Pd", "Pd", "Pd", "Pd", "Pd", "Ga", "Pd", "As", "As", "Pd", "Pd", "Pd", "Pd", "Pd", "Pd", "Pd", "Pd", "Pd", "V", "V", "V", "V", "V", "V", "V", "V", "V", "Pd", "Pd", "Pd", "Pd", "Pd", "Pd", "Pd", "Pd", "Pd", "Pd", "Pd", "Pd", "Pd", "Pd", "Pd", "Pd", "Pd", "Pd", "V", "V", "V", "V", "V", "V", "V", "V", "V", "Pd", "Pd", "Pd", "Pd", "Pd", "Pd", "Pd", "Pd", "Pd", "Pd", "Pd", "Pd", "Pd", "Pd", "Pd", "Pd", "Pd", "Pd"], "cartesian_positions_angstrom": [[4.227, 11.713, -15.409], [3.256, 2.635, -15.405], [1.455, 7.905, -15.37], [6.046, 6.546, -15.39], [2.35, 5.25, -15.393], [7.918, 1.274, -15.371], [6.989, 3.868, -15.382], [5.135, 9.145, -15.343], [0.529, 10.544, -15.316], [4.623, 4.554, -14.099], [0.062, 5.88, -14.096], [5.488, 1.854, -14.083], [7.5, 8.514, -14.065], [3.7, 7.238, -14.066], [1.044, 3.274, -14.055], [6.448, 11.104, -14.028], [2.036, 0.654, -14.032], [2.89, 9.874, -13.978], [7.891, 1.259, -12.715], [6.894, 3.879, -12.695], [6.064, 6.516, -12.617], [0.599, 10.526, -12.564], [2.382, 5.265, -12.613], [5.145, 9.165, -12.547], [3.373, 2.606, -12.431], [1.393, 7.887, -12.358], [4.235, 11.709, -11.92], [1.829, 0.788, -11.582], [7.351, 8.371, -11.612], [3.676, 7.327, -11.586], [0.11, 5.658, -11.593], [5.683, 1.931, -11.596], [4.621, 4.758, -11.525], [6.686, 11.198, -11.447], [0.867, 3.213, -11.304], [1.889, 8.939, -9.803], [7.115, 6.696, -9.764], [3.962, 10.62, -9.572], [8.117, 10.652, -9.37], [0.159, 4.513, -9.21], [2.416, 2.841, -9.273], [4.38, 4.483, -9.112], [6.448, 2.885, -9.158], [6.01, 9.112, -9.038], [4.079, 11.748, -7.327], [2.111, 7.462, -7.456], [8.266, 11.842, -7.236], [0.173, 5.996, -7.184], [4.1, 5.996, -7.198], [6.255, 7.194, -7.257], [2.056, 1.306, -7.24], [6.179, 1.253, -7.203], [0.0, 10.478, -5.193], [6.231, 8.88, -5.193], [0.0, 4.557, -5.193], [6.231, 2.96, -5.193], [4.154, 10.478, -5.193], [2.077, 8.88, -5.193], [4.154, 4.557, -5.193], [2.077, 2.96, -5.193], [0.0, 0.0, -3.116], [6.231, 7.283, -3.116], [0.0, 5.92, -3.116], [6.231, 1.363, -3.116], [4.154, 0.0, -3.116], [2.077, 7.283, -3.116], [4.154, 5.92, -3.116], [2.077, 1.363, -3.116], [0.0, 10.478, -1.038], [6.231, 8.88, -1.038], [0.0, 4.557, -1.038], [6.231, 2.96, -1.038], [4.154, 10.478, -1.038], [2.077, 8.88, -1.038], [4.154, 4.557, -1.038], [2.077, 2.96, -1.038], [0.0, 0.0, 1.038], [6.231, 7.283, 1.038], [0.0, 5.92, 1.038], [6.231, 1.363, 1.038], [4.154, 0.0, 1.038], [2.077, 7.283, 1.038], [4.154, 5.92, 1.038], [2.077, 1.363, 1.038], [0.0, 10.478, 3.116], [6.231, 8.88, 3.116], [0.0, 4.557, 3.116], [6.231, 2.96, 3.116], [4.154, 10.478, 3.116], [2.077, 8.88, 3.116], [4.154, 4.557, 3.116], [2.077, 2.96, 3.116], [0.0, 0.0, 5.193], [6.231, 7.283, 5.193], [0.0, 5.92, 5.193], [6.231, 1.363, 5.193], [4.154, 0.0, 5.193], [2.077, 7.283, 5.193], [4.154, 5.92, 5.193], [2.077, 1.363, 5.193], [4.155, 4.507, 7.212], [0.003, 4.533, 7.229], [4.11, 10.47, 7.235], [0.014, 10.463, 7.283], [6.213, 8.926, 7.254], [2.066, 2.92, 7.287], [2.072, 8.838, 7.328], [6.238, 2.921, 7.326], [4.209, 5.886, 9.218], [0.05, 5.968, 9.217], [4.091, 11.83, 9.273], [-0.002, 11.814, 9.352], [6.245, 7.31, 9.316], [2.15, 7.27, 9.478], [6.196, 1.291, 9.417], [2.034, 1.396, 9.433], [4.298, 4.399, 11.221], [1.892, 3.422, 11.182], [7.753, 4.632, 11.222], [4.02, 10.409, 11.343], [6.036, 8.454, 11.658], [0.034, 10.722, 11.694], [5.806, 2.161, 11.906], [2.328, 8.006, 12.06], [6.064, 11.143, 12.537], [2.184, 10.666, 12.956], [8.231, 2.968, 12.991], [1.892, 1.376, 13.214], [7.874, 6.229, 13.118], [4.084, 5.804, 13.203], [8.275, 8.699, 13.224], [4.194, 0.9, 13.666], [2.737, 3.64, 13.978], [8.194, 12.022, 14.061], [5.641, 7.474, 14.129], [1.844, 6.376, 14.208], [4.836, 9.928, 14.32], [6.332, 4.697, 14.383], [7.037, 2.301, 14.942], [0.959, 10.021, 15.186], [4.688, 2.743, 15.685], [0.534, 4.228, 15.674], [3.078, 11.098, 15.653], [3.35, 8.246, 15.7], [1.691, 1.653, 15.778], [5.854, 11.98, 15.772], [7.867, 6.818, 15.704], [6.885, 9.402, 15.737], [4.089, 5.507, 15.737], [6.47, 4.888, 17.018], [5.577, 7.422, 17.055], [1.865, 6.169, 17.053], [0.06, 11.482, 17.105], [2.706, 3.722, 17.124], [0.994, 8.613, 17.161], [7.573, 2.033, 17.227], [4.777, 9.948, 17.247], [3.793, 1.015, 17.312], [5.188, 2.891, 18.374], [1.492, 1.542, 18.447], [6.081, 12.059, 18.447], [4.22, 5.493, 18.392], [0.475, 4.167, 18.381], [3.289, 8.108, 18.385], [7.87, 6.776, 18.37], [2.389, 10.748, 18.323], [7.031, 9.432, 18.411], [2.843, 3.525, 19.77], [7.454, 2.208, 19.838], [3.786, 0.886, 19.824], [1.895, 6.131, 19.752], [6.513, 4.844, 19.774], [1.01, 8.769, 19.772], [5.601, 7.468, 19.757], [0.102, 11.405, 19.779], [4.68, 10.082, 19.79], [0.523, 4.175, 21.09], [5.151, 2.874, 21.115], [1.454, 1.546, 21.129], [7.904, 6.806, 21.081], [4.214, 5.496, 21.087], [7.003, 9.433, 21.093], [3.3, 8.095, 21.091], [6.092, 12.05, 21.126], [2.375, 10.745, 21.084], [2.841, 3.507, 22.434], [7.465, 2.2, 22.468], [3.765, 0.891, 22.463], [1.908, 6.141, 22.412], [6.534, 4.829, 22.42], [0.994, 8.772, 22.418], [5.608, 7.46, 22.41], [0.08, 11.408, 22.436], [4.685, 10.1, 22.429], [0.537, 4.177, 23.79], [5.164, 2.864, 23.799], [1.451, 1.533, 23.819], [7.909, 6.804, 23.768], [4.224, 5.485, 23.768], [6.988, 9.437, 23.758], [3.31, 8.112, 23.756], [6.082, 12.067, 23.788], [2.382, 10.738, 23.769]]}, "structure_relaxed_in_r2scan": {"lattice_angstrom": [[8.308, 0.0, 0.0], [0.0, 11.84, 0.0], [-1.372, 3.56, 40.473]], "species": ["V", "V", "V", "V", "V", "V", "V", "V", "V", "Pd", "Pd", "Pd", "Pd", "Pd", "Pd", "Pd", "Pd", "Pd", "Pd", "Pd", "Pd", "Pd", "Pd", "Pd", "Pd", "Pd", "Pd", "As", "As", "As", "Ga", "As", "Ga", "Ga", "Pd", "In", "Pd", "As", "As", "As", "In", "As", "In", "In", "Ga", "As", "Ga", "Ga", "Ga", "As", "As", "As", "As", "In", "As", "In", "As", "In", "As", "In", "Ga", "As", "Ga", "As", "Ga", "As", "Ga", "As", "As", "In", "As", "In", "As", "In", "As", "In", "Ga", "As", "Ga", "As", "Ga", "As", "Ga", "As", "As", "In", "As", "In", "As", "In", "As", "In", "Ga", "As", "Ga", "As", "Ga", "As", "Ga", "As", "As", "As", "As", "As", "In", "In", "In", "In", "Ga", "Ga", "Ga", "Ga", "As", "As", "As", "As", "As", "In", "As", "As", "In", "As", "In", "In", "Pd", "Pd", "Pd", "Ga", "Ga", "Ga", "Pd", "Pd", "Pd", "Pd", "Pd", "Pd", "Ga", "Pd", "As", "As", "Pd", "Pd", "Pd", "Pd", "Pd", "Pd", "Pd", "Pd", "Pd", "V", "V", "V", "V", "V", "V", "V", "V", "V", "Pd", "Pd", "Pd", "Pd", "Pd", "Pd", "Pd", "Pd", "Pd", "Pd", "Pd", "Pd", "Pd", "Pd", "Pd", "Pd", "Pd", "Pd", "V", "V", "V", "V", "V", "V", "V", "V", "V", "Pd", "Pd", "Pd", "Pd", "Pd", "Pd", "Pd", "Pd", "Pd", "Pd", "Pd", "Pd", "Pd", "Pd", "Pd", "Pd", "Pd", "Pd"], "cartesian_positions_angstrom": [[4.226, 11.704, -15.398], [3.261, 2.638, -15.398], [1.445, 7.848, -15.381], [6.051, 6.554, -15.4], [2.359, 5.224, -15.379], [7.901, 1.266, -15.387], [6.986, 3.845, -15.372], [5.123, 9.134, -15.345], [0.517, 10.544, -15.342], [4.62, 4.565, -14.089], [0.052, 5.843, -14.095], [5.478, 1.858, -14.076], [7.51, 8.489, -14.071], [3.695, 7.244, -14.061], [1.047, 3.256, -14.055], [6.433, 11.089, -14.043], [2.027, 0.65, -14.029], [2.9, 9.876, -14.001], [7.885, 1.25, -12.766], [6.878, 3.868, -12.68], [6.076, 6.516, -12.628], [0.582, 10.515, -12.637], [2.357, 5.242, -12.628], [5.125, 9.159, -12.586], [3.386, 2.606, -12.421], [1.404, 7.877, -12.371], [4.203, 11.69, -12.013], [1.815, 0.783, -11.599], [7.38, 8.423, -11.628], [3.668, 7.318, -11.593], [0.081, 5.642, -11.601], [5.72, 1.9, -11.587], [4.594, 4.77, -11.554], [6.684, 11.176, -11.492], [0.868, 3.186, -11.309], [1.856, 8.963, -9.835], [7.176, 6.757, -9.749], [3.964, 10.631, -9.577], [8.097, 10.675, -9.347], [0.162, 4.511, -9.205], [2.421, 2.869, -9.281], [4.4, 4.507, -9.127], [6.445, 2.897, -9.161], [6.007, 9.107, -9.046], [4.075, 11.743, -7.34], [2.112, 7.47, -7.454], [8.268, 11.854, -7.226], [0.177, 5.995, -7.198], [4.096, 6.001, -7.202], [6.261, 7.19, -7.245], [2.057, 1.323, -7.236], [6.171, 1.264, -7.192], [0.0, 10.478, -5.193], [6.231, 8.88, -5.193], [0.0, 4.557, -5.193], [6.231, 2.96, -5.193], [4.154, 10.478, -5.193], [2.077, 8.88, -5.193], [4.154, 4.557, -5.193], [2.077, 2.96, -5.193], [0.0, 0.0, -3.116], [6.231, 7.283, -3.116], [0.0, 5.92, -3.116], [6.231, 1.363, -3.116], [4.154, 0.0, -3.116], [2.077, 7.283, -3.116], [4.154, 5.92, -3.116], [2.077, 1.363, -3.116], [0.0, 10.478, -1.038], [6.231, 8.88, -1.038], [0.0, 4.557, -1.038], [6.231, 2.96, -1.038], [4.154, 10.478, -1.038], [2.077, 8.88, -1.038], [4.154, 4.557, -1.038], [2.077, 2.96, -1.038], [0.0, 0.0, 1.038], [6.231, 7.283, 1.038], [0.0, 5.92, 1.038], [6.231, 1.363, 1.038], [4.154, 0.0, 1.038], [2.077, 7.283, 1.038], [4.154, 5.92, 1.038], [2.077, 1.363, 1.038], [0.0, 10.478, 3.116], [6.231, 8.88, 3.116], [0.0, 4.557, 3.116], [6.231, 2.96, 3.116], [4.154, 10.478, 3.116], [2.077, 8.88, 3.116], [4.154, 4.557, 3.116], [2.077, 2.96, 3.116], [0.0, 0.0, 5.193], [6.231, 7.283, 5.193], [0.0, 5.92, 5.193], [6.231, 1.363, 5.193], [4.154, 0.0, 5.193], [2.077, 7.283, 5.193], [4.154, 5.92, 5.193], [2.077, 1.363, 5.193], [4.167, 4.511, 7.209], [0.008, 4.54, 7.226], [4.116, 10.478, 7.232], [0.022, 10.477, 7.285], [6.224, 8.933, 7.264], [2.074, 2.929, 7.288], [2.076, 8.846, 7.334], [6.248, 2.917, 7.342], [4.217, 5.918, 9.218], [0.086, 5.979, 9.222], [4.092, 11.846, 9.288], [0.002, 11.805, 9.395], [6.272, 7.317, 9.318], [2.165, 7.302, 9.484], [6.207, 1.298, 9.439], [2.03, 1.413, 9.438], [4.318, 4.43, 11.208], [1.914, 3.45, 11.188], [7.75, 4.641, 11.217], [3.997, 10.397, 11.304], [6.036, 8.46, 11.683], [0.022, 10.677, 11.686], [5.814, 2.222, 11.935], [2.416, 8.018, 12.115], [6.008, 11.144, 12.483], [2.18, 10.676, 12.958], [8.284, 3.018, 13.007], [1.888, 1.356, 13.226], [7.856, 6.194, 13.156], [4.122, 5.784, 13.231], [8.332, 8.635, 13.233], [4.206, 0.952, 13.681], [2.772, 3.6, 14.037], [8.172, 11.971, 14.017], [5.664, 7.48, 14.146], [1.844, 6.303, 14.189], [4.887, 9.951, 14.346], [6.33, 4.67, 14.39], [7.068, 2.242, 14.902], [0.999, 10.038, 15.182], [4.741, 2.739, 15.729], [0.531, 4.227, 15.688], [3.11, 11.102, 15.639], [3.335, 8.247, 15.654], [1.622, 1.62, 15.766], [5.875, 11.982, 15.785], [7.87, 6.798, 15.709], [6.905, 9.391, 15.749], [4.1, 5.538, 15.737], [6.453, 4.928, 17.043], [5.582, 7.411, 17.059], [1.872, 6.123, 17.038], [0.012, 11.502, 17.117], [2.722, 3.707, 17.085], [0.967, 8.605, 17.158], [7.513, 2.069, 17.218], [4.784, 9.912, 17.207], [3.773, 1.042, 17.288], [5.176, 2.883, 18.398], [1.468, 1.542, 18.429], [6.049, 12.046, 18.447], [4.2, 5.494, 18.388], [0.481, 4.155, 18.381], [3.27, 8.11, 18.349], [7.882, 6.784, 18.372], [2.384, 10.748, 18.299], [7.015, 9.433, 18.417], [2.831, 3.525, 19.755], [7.442, 2.202, 19.824], [3.76, 0.874, 19.803], [1.883, 6.135, 19.737], [6.512, 4.846, 19.763], [1.003, 8.769, 19.752], [5.592, 7.461, 19.746], [0.097, 11.408, 19.765], [4.658, 10.065, 19.76], [0.522, 4.169, 21.091], [5.146, 2.869, 21.112], [1.448, 1.56, 21.135], [7.9, 6.798, 21.086], [4.206, 5.496, 21.081], [6.998, 9.438, 21.094], [3.298, 8.073, 21.084], [6.077, 12.042, 21.125], [2.368, 10.752, 21.08], [2.833, 3.496, 22.433], [7.458, 2.197, 22.469], [3.755, 0.886, 22.454], [1.905, 6.143, 22.413], [6.53, 4.822, 22.425], [0.99, 8.77, 22.419], [5.604, 7.456, 22.414], [0.074, 11.408, 22.435], [4.679, 10.096, 22.419], [0.54, 4.177, 23.8], [5.151, 2.862, 23.795], [1.437, 1.529, 23.813], [7.901, 6.797, 23.772], [4.211, 5.48, 23.777], [6.987, 9.436, 23.756], [3.307, 8.115, 23.761], [6.065, 12.061, 23.789], [2.381, 10.736, 23.774]]}}, {"contact_face": "(001)", "contact_strains_percent": [4.7, 1.9], "area_angstrom2": 98.4, "formula": "As46Ga24In24Pd73V27", "electron_barrier_eV": 0.08, "hole_barrier_eV": 0.44, "interface_energy_J_per_m2": 0.3, "depth_of_the_deepest_atom_whose_bonding_differs_from_the_bulks_angstrom": 4.1, "k_mesh": [4, 2, 1], "largest_force_eV_per_angstrom": 0.108, "relaxation_settled": true, "thickest_mixed_layer_angstrom": 5.7, "contact_atoms": 100, "contact_atoms_over_3.6_angstrom_from_the_semiconductors": 45, "structure_from_the_learned_potential": {"lattice_angstrom": [[8.308, 0.0, 0.0], [0.0, 11.84, 0.0], [-0.237, 5.664, 38.247]], "species": ["V", "V", "V", "V", "V", "V", "V", "V", "V", "As", "Pd", "Pd", "Pd", "Pd", "Pd", "Pd", "Pd", "Pd", "As", "Pd", "Ga", "Ga", "Ga", "Pd", "Pd", "Pd", "Ga", "As", "Pd", "Pd", "Pd", "Pd", "Pd", "As", "As", "As", "Pd", "In", "As", "In", "In", "In", "Ga", "Ga", "Ga", "Ga", "As", "As", "As", "As", "As", "In", "As", "In", "As", "In", "As", "In", "Ga", "As", "Ga", "As", "Ga", "As", "Ga", "As", "As", "In", "As", "In", "As", "In", "As", "In", "Ga", "As", "Ga", "As", "Ga", "As", "Ga", "As", "As", "In", "As", "In", "As", "In", "As", "In", "Ga", "As", "Ga", "As", "Ga", "As", "Ga", "As", "As", "As", "As", "In", "In", "As", "In", "In", "Pd", "Ga", "Ga", "Ga", "Pd", "As", "As", "Pd", "As", "Ga", "Pd", "Pd", "Pd", "Pd", "As", "In", "In", "In", "Pd", "Pd", "Pd", "In", "Pd", "As", "As", "Pd", "Pd", "Pd", "Pd", "Pd", "Pd", "Pd", "Pd", "As", "V", "V", "V", "V", "V", "V", "V", "V", "V", "Pd", "Pd", "Pd", "Pd", "Pd", "Pd", "Pd", "Pd", "Pd", "Pd", "Pd", "Pd", "Pd", "Pd", "Pd", "Pd", "Pd", "Pd", "V", "V", "V", "V", "V", "V", "V", "V", "V", "Pd", "Pd", "Pd", "Pd", "Pd", "Pd", "Pd", "Pd", "Pd", "Pd", "Pd", "Pd", "Pd", "Pd", "Pd", "Pd", "Pd", "Pd"], "cartesian_positions_angstrom": [[5.187, 9.136, -15.16], [2.272, 9.148, -15.126], [8.008, 5.231, -15.097], [5.066, 5.281, -15.066], [2.338, 1.247, -15.078], [2.441, 5.219, -15.101], [5.263, 1.194, -14.999], [7.794, 1.264, -14.932], [7.896, 9.118, -15.024], [6.568, 3.551, -13.774], [0.952, 7.128, -13.704], [1.19, 3.384, -13.69], [6.495, 7.144, -13.709], [3.705, 7.338, -13.71], [6.463, 10.976, -13.658], [0.925, 11.036, -13.615], [3.677, 10.856, -13.528], [3.975, 3.109, -13.529], [2.324, 1.285, -12.67], [6.201, 1.553, -12.484], [2.459, 5.311, -12.367], [5.225, 9.151, -12.425], [2.175, 9.018, -12.294], [5.006, 5.308, -12.23], [7.903, 4.99, -12.21], [7.852, 9.052, -12.135], [7.704, 11.649, -11.503], [6.725, 6.95, -11.226], [0.405, 2.149, -11.294], [3.98, 1.476, -10.841], [1.908, 11.278, -10.963], [1.145, 6.922, -10.94], [3.978, 7.579, -10.922], [4.477, 3.978, -10.256], [0.257, 4.705, -9.647], [4.088, 11.05, -9.516], [2.829, 5.474, -9.23], [6.53, 2.324, -9.754], [8.193, 10.438, -9.303], [2.126, 2.744, -9.322], [2.198, 8.97, -9.35], [5.873, 9.01, -9.388], [8.233, 5.864, -7.344], [4.194, 5.896, -7.242], [4.131, 11.887, -7.21], [8.233, 11.832, -7.223], [2.028, 7.258, -7.347], [6.189, 7.311, -7.341], [6.228, 1.404, -7.297], [2.019, 1.318, -7.184], [0.0, 10.478, -5.193], [6.231, 8.88, -5.193], [0.0, 4.557, -5.193], [6.231, 2.96, -5.193], [4.154, 10.478, -5.193], [2.077, 8.88, -5.193], [4.154, 4.557, -5.193], [2.077, 2.96, -5.193], [0.0, 0.0, -3.116], [6.231, 7.283, -3.116], [0.0, 5.92, -3.116], [6.231, 1.363, -3.116], [4.154, 0.0, -3.116], [2.077, 7.283, -3.116], [4.154, 5.92, -3.116], [2.077, 1.363, -3.116], [0.0, 10.478, -1.038], [6.231, 8.88, -1.038], [0.0, 4.557, -1.038], [6.231, 2.96, -1.038], [4.154, 10.478, -1.038], [2.077, 8.88, -1.038], [4.154, 4.557, -1.038], [2.077, 2.96, -1.038], [0.0, 0.0, 1.038], [6.231, 7.283, 1.038], [0.0, 5.92, 1.038], [6.231, 1.363, 1.038], [4.154, 0.0, 1.038], [2.077, 7.283, 1.038], [4.154, 5.92, 1.038], [2.077, 1.363, 1.038], [0.0, 10.478, 3.116], [6.231, 8.88, 3.116], [0.0, 4.557, 3.116], [6.231, 2.96, 3.116], [4.154, 10.478, 3.116], [2.077, 8.88, 3.116], [4.154, 4.557, 3.116], [2.077, 2.96, 3.116], [0.0, 0.0, 5.193], [6.231, 7.283, 5.193], [0.0, 5.92, 5.193], [6.231, 1.363, 5.193], [4.154, 0.0, 5.193], [2.077, 7.283, 5.193], [4.154, 5.92, 5.193], [2.077, 1.363, 5.193], [4.315, 4.378, 7.102], [8.218, 4.497, 7.169], [3.999, 10.509, 7.278], [2.075, 3.016, 7.247], [6.25, 9.057, 7.17], [0.042, 10.726, 7.423], [6.351, 2.625, 7.452], [1.951, 8.673, 7.567], [2.015, 0.38, 8.44], [5.055, 11.738, 9.152], [7.598, 5.687, 9.187], [4.362, 4.979, 9.466], [7.402, 12.431, 9.078], [6.382, 7.826, 9.534], [2.26, 6.632, 9.666], [5.108, 2.417, 9.815], [2.594, 2.414, 9.916], [1.035, 11.929, 10.617], [5.383, 9.862, 10.91], [4.494, 7.016, 10.985], [6.257, 4.747, 11.108], [3.605, 0.419, 11.075], [3.035, 9.127, 11.272], [0.744, 4.818, 11.307], [7.31, 2.196, 11.324], [-0.245, 8.716, 11.458], [1.89, 7.112, 12.191], [1.632, 2.457, 12.256], [7.563, 11.274, 12.248], [4.355, 3.09, 12.414], [1.928, 10.829, 12.669], [5.186, 11.24, 12.916], [5.958, 6.591, 13.036], [3.641, 5.415, 13.7], [6.267, 9.003, 13.76], [3.478, 8.806, 13.816], [6.357, 1.484, 13.839], [6.444, 4.302, 13.845], [0.9, 4.935, 13.913], [3.448, 0.993, 13.933], [0.678, 8.84, 13.965], [0.733, 0.929, 14.065], [2.184, 3.014, 15.203], [7.588, 6.872, 15.178], [7.675, 10.876, 15.22], [1.999, 6.973, 15.182], [2.099, 10.769, 15.323], [4.818, 10.851, 15.295], [7.987, 2.978, 15.36], [5.018, 6.956, 15.312], [4.752, 2.974, 15.357], [0.788, 0.976, 16.631], [0.73, 8.876, 16.577], [0.762, 5.003, 16.561], [6.298, 1.014, 16.526], [6.292, 8.915, 16.493], [6.295, 4.928, 16.5], [3.538, 0.98, 16.58], [3.526, 8.86, 16.513], [3.524, 5.013, 16.442], [7.675, 10.866, 17.898], [7.655, 6.92, 17.906], [7.688, 2.983, 17.913], [4.917, 10.851, 17.928], [4.918, 6.919, 17.926], [4.904, 2.998, 17.902], [2.148, 10.818, 17.931], [2.143, 6.935, 17.898], [2.151, 3.019, 17.887], [6.282, 8.884, 19.231], [6.298, 4.954, 19.221], [6.274, 0.994, 19.202], [3.548, 8.869, 19.261], [3.526, 4.966, 19.217], [3.507, 1.0, 19.216], [0.736, 8.873, 19.24], [0.738, 4.968, 19.235], [0.788, 0.995, 19.231], [7.675, 10.849, 20.543], [7.668, 6.922, 20.574], [7.683, 2.987, 20.558], [4.898, 10.853, 20.569], [4.911, 6.911, 20.575], [4.912, 3.001, 20.535], [2.139, 10.843, 20.564], [2.141, 6.911, 20.539], [2.136, 3.018, 20.54], [6.286, 8.891, 21.929], [6.301, 4.942, 21.932], [6.297, 0.991, 21.883], [3.521, 8.864, 21.99], [3.525, 4.964, 21.99], [3.521, 1.03, 21.879], [0.752, 8.87, 21.923], [0.746, 4.972, 21.961], [0.756, 1.007, 21.884]]}, "structure_relaxed_in_r2scan": {"lattice_angstrom": [[8.308, 0.0, 0.0], [0.0, 11.84, 0.0], [-0.242, 5.707, 38.257]], "species": ["V", "V", "V", "V", "V", "V", "V", "V", "V", "As", "Pd", "Pd", "Pd", "Pd", "Pd", "Pd", "Pd", "Pd", "As", "Pd", "Ga", "Ga", "Ga", "Pd", "Pd", "Pd", "Ga", "As", "Pd", "Pd", "Pd", "Pd", "Pd", "As", "As", "As", "Pd", "In", "As", "In", "In", "In", "Ga", "Ga", "Ga", "Ga", "As", "As", "As", "As", "As", "In", "As", "In", "As", "In", "As", "In", "Ga", "As", "Ga", "As", "Ga", "As", "Ga", "As", "As", "In", "As", "In", "As", "In", "As", "In", "Ga", "As", "Ga", "As", "Ga", "As", "Ga", "As", "As", "In", "As", "In", "As", "In", "As", "In", "Ga", "As", "Ga", "As", "Ga", "As", "Ga", "As", "As", "As", "As", "In", "In", "As", "In", "In", "Pd", "Ga", "Ga", "Ga", "Pd", "As", "As", "Pd", "As", "Ga", "Pd", "Pd", "Pd", "Pd", "As", "In", "In", "In", "Pd", "Pd", "Pd", "In", "Pd", "As", "As", "Pd", "Pd", "Pd", "Pd", "Pd", "Pd", "Pd", "Pd", "As", "V", "V", "V", "V", "V", "V", "V", "V", "V", "Pd", "Pd", "Pd", "Pd", "Pd", "Pd", "Pd", "Pd", "Pd", "Pd", "Pd", "Pd", "Pd", "Pd", "Pd", "Pd", "Pd", "Pd", "V", "V", "V", "V", "V", "V", "V", "V", "V", "Pd", "Pd", "Pd", "Pd", "Pd", "Pd", "Pd", "Pd", "Pd", "Pd", "Pd", "Pd", "Pd", "Pd", "Pd", "Pd", "Pd", "Pd"], "cartesian_positions_angstrom": [[5.181, 9.124, -15.189], [2.209, 9.12, -15.135], [7.947, 5.184, -15.119], [5.08, 5.281, -15.063], [2.316, 1.252, -15.111], [2.49, 5.196, -15.107], [5.308, 1.138, -14.992], [7.752, 1.238, -14.97], [7.97, 9.085, -15.047], [6.533, 3.488, -13.816], [0.973, 7.025, -13.732], [1.242, 3.387, -13.715], [6.521, 7.153, -13.726], [3.74, 7.385, -13.726], [6.502, 10.907, -13.664], [0.957, 11.046, -13.618], [3.699, 10.727, -13.531], [4.001, 3.08, -13.534], [2.498, 1.171, -12.708], [6.253, 1.481, -12.476], [2.488, 5.333, -12.37], [5.25, 9.091, -12.42], [2.185, 8.964, -12.309], [4.993, 5.317, -12.248], [7.876, 4.933, -12.295], [7.936, 9.004, -12.193], [7.701, 11.522, -11.443], [6.736, 6.93, -11.251], [0.488, 1.907, -11.464], [3.981, 1.53, -10.808], [1.986, 11.197, -10.985], [1.053, 6.843, -10.95], [3.866, 7.558, -10.936], [4.473, 3.973, -10.225], [0.207, 4.757, -9.546], [4.081, 11.038, -9.526], [2.826, 5.461, -9.191], [6.665, 2.464, -9.836], [8.111, 10.383, -9.247], [2.033, 2.767, -9.392], [2.124, 8.95, -9.356], [5.805, 8.956, -9.412], [8.241, 5.9, -7.313], [4.179, 5.919, -7.218], [4.134, 11.907, -7.236], [8.211, 11.85, -7.23], [2.026, 7.279, -7.322], [6.174, 7.315, -7.33], [6.228, 1.454, -7.346], [2.003, 1.334, -7.217], [0.0, 10.478, -5.193], [6.231, 8.88, -5.193], [0.0, 4.557, -5.193], [6.231, 2.96, -5.193], [4.154, 10.478, -5.193], [2.077, 8.88, -5.193], [4.154, 4.557, -5.193], [2.077, 2.96, -5.193], [0.0, 0.0, -3.116], [6.231, 7.283, -3.116], [0.0, 5.92, -3.116], [6.231, 1.363, -3.116], [4.154, 0.0, -3.116], [2.077, 7.283, -3.116], [4.154, 5.92, -3.116], [2.077, 1.363, -3.116], [0.0, 10.478, -1.038], [6.231, 8.88, -1.038], [0.0, 4.557, -1.038], [6.231, 2.96, -1.038], [4.154, 10.478, -1.038], [2.077, 8.88, -1.038], [4.154, 4.557, -1.038], [2.077, 2.96, -1.038], [0.0, 0.0, 1.038], [6.231, 7.283, 1.038], [0.0, 5.92, 1.038], [6.231, 1.363, 1.038], [4.154, 0.0, 1.038], [2.077, 7.283, 1.038], [4.154, 5.92, 1.038], [2.077, 1.363, 1.038], [0.0, 10.478, 3.116], [6.231, 8.88, 3.116], [0.0, 4.557, 3.116], [6.231, 2.96, 3.116], [4.154, 10.478, 3.116], [2.077, 8.88, 3.116], [4.154, 4.557, 3.116], [2.077, 2.96, 3.116], [0.0, 0.0, 5.193], [6.231, 7.283, 5.193], [0.0, 5.92, 5.193], [6.231, 1.363, 5.193], [4.154, 0.0, 5.193], [2.077, 7.283, 5.193], [4.154, 5.92, 5.193], [2.077, 1.363, 5.193], [4.35, 4.36, 7.085], [8.22, 4.467, 7.143], [4.006, 10.526, 7.287], [2.107, 3.042, 7.283], [6.223, 9.064, 7.15], [0.041, 10.672, 7.393], [6.39, 2.565, 7.489], [1.979, 8.717, 7.536], [1.855, 0.516, 8.276], [5.059, 11.723, 9.204], [7.738, 5.718, 9.159], [4.339, 5.018, 9.417], [7.428, 12.412, 9.138], [6.499, 7.821, 9.484], [2.225, 6.702, 9.575], [5.095, 2.362, 9.822], [2.543, 2.332, 10.014], [1.14, 11.835, 10.544], [5.478, 9.842, 10.964], [4.526, 7.108, 10.804], [6.243, 4.771, 11.039], [3.64, 0.383, 11.184], [3.084, 9.25, 11.236], [0.675, 4.982, 11.395], [7.396, 2.259, 11.305], [-0.232, 8.699, 11.51], [2.016, 7.169, 12.114], [1.676, 2.797, 12.536], [7.601, 11.351, 12.147], [4.421, 3.085, 12.372], [1.894, 10.767, 12.735], [5.294, 11.251, 12.99], [5.705, 6.598, 13.021], [3.535, 5.252, 13.787], [6.274, 8.985, 13.746], [3.475, 8.826, 13.851], [6.394, 1.557, 13.798], [6.376, 4.38, 13.846], [0.789, 5.177, 13.978], [3.461, 1.002, 13.931], [0.698, 8.676, 13.988], [0.744, 0.888, 14.006], [2.156, 3.055, 15.207], [7.478, 6.906, 15.251], [7.539, 10.909, 15.188], [2.117, 6.991, 15.293], [2.155, 10.742, 15.318], [4.829, 10.87, 15.338], [7.992, 3.057, 15.323], [4.951, 6.962, 15.326], [4.722, 2.998, 15.347], [0.766, 0.981, 16.536], [0.71, 8.909, 16.589], [0.735, 5.019, 16.6], [6.262, 1.062, 16.479], [6.27, 8.93, 16.503], [6.269, 4.919, 16.511], [3.507, 1.004, 16.571], [3.52, 8.887, 16.537], [3.499, 5.005, 16.499], [7.645, 10.916, 17.854], [7.621, 6.935, 17.906], [7.674, 2.98, 17.894], [4.904, 10.893, 17.942], [4.901, 6.924, 17.936], [4.878, 2.992, 17.9], [2.136, 10.844, 17.921], [2.126, 6.964, 17.91], [2.122, 3.02, 17.874], [6.258, 8.919, 19.228], [6.315, 4.949, 19.226], [6.304, 1.03, 19.197], [3.572, 8.892, 19.274], [3.506, 4.986, 19.228], [3.435, 1.029, 19.231], [0.697, 8.894, 19.23], [0.707, 4.999, 19.245], [0.793, 0.999, 19.219], [7.655, 10.866, 20.527], [7.653, 6.94, 20.582], [7.681, 2.997, 20.556], [4.879, 10.882, 20.595], [4.903, 6.914, 20.6], [4.889, 3.019, 20.544], [2.134, 10.851, 20.574], [2.134, 6.929, 20.548], [2.111, 3.042, 20.545], [6.277, 8.918, 21.922], [6.29, 4.937, 21.931], [6.286, 1.026, 21.886], [3.51, 8.867, 21.998], [3.508, 4.972, 22.004], [3.503, 1.054, 21.879], [0.75, 8.894, 21.917], [0.733, 5.002, 21.971], [0.748, 0.998, 21.88]]}}, {"contact_face": "(110)", "contact_strains_percent": [1.9, 0.6], "area_angstrom2": 98.4, "formula": "As52Ga24In28Pd72V32", "electron_barrier_eV": -0.02, "hole_barrier_eV": 0.54, "interface_energy_J_per_m2": 0.59, "rough_electron_barriers_at_the_semiconductors_upper_and_lower_faces_from_the_field_in_its_middle_eV": [0.2, -0.24], "k_mesh": [4, 2, 1], "largest_force_eV_per_angstrom": 0.065, "relaxation_settled": true, "thickest_mixed_layer_angstrom": 2.2, "contact_atoms": 104, "contact_atoms_over_3.6_angstrom_from_the_semiconductors": 66, "structure_from_the_learned_potential": {"lattice_angstrom": [[-8.308, 0.0, 0.0], [-4.154, -11.84, 0.0], [2.361, 3.385, 42.198]], "species": ["V", "V", "V", "Pd", "V", "Pd", "V", "Pd", "Pd", "Pd", "Pd", "Pd", "Pd", "Pd", "Pd", "V", "V", "Pd", "Pd", "V", "Pd", "V", "Pd", "Pd", "Pd", "Pd", "Pd", "Pd", "Pd", "In", "As", "As", "As", "As", "In", "In", "In", "Pd", "Pd", "As", "Ga", "Ga", "As", "As", "Ga", "Ga", "As", "As", "As", "As", "As", "In", "In", "In", "In", "Ga", "Ga", "Ga", "Ga", "As", "As", "As", "As", "As", "In", "As", "In", "As", "In", "As", "In", "Ga", "As", "Ga", "As", "Ga", "As", "Ga", "As", "As", "In", "As", "In", "As", "In", "As", "In", "Ga", "As", "Ga", "As", "Ga", "As", "Ga", "As", "As", "In", "As", "In", "As", "In", "As", "In", "Ga", "As", "Ga", "As", "Ga", "As", "Ga", "As", "As", "As", "As", "As", "In", "In", "In", "In", "As", "Ga", "Ga", "Ga", "Ga", "As", "As", "As", "As", "In", "In", "As", "As", "As", "Pd", "Pd", "In", "In", "Pd", "Pd", "Pd", "Pd", "Pd", "Pd", "Pd", "Pd", "V", "V", "V", "Pd", "Pd", "Pd", "Pd", "Pd", "Pd", "Pd", "Pd", "Pd", "Pd", "V", "V", "V", "V", "V", "Pd", "Pd", "Pd", "Pd", "Pd", "V", "V", "V", "V", "V", "Pd", "Pd", "Pd", "Pd", "Pd", "Pd", "Pd", "Pd", "Pd", "Pd", "V", "V", "V", "V", "V", "Pd", "Pd", "Pd", "Pd", "Pd", "Pd", "Pd", "Pd", "Pd", "Pd", "V", "V", "V", "V", "V", "Pd", "Pd", "Pd", "Pd", "Pd"], "cartesian_positions_angstrom": [[-7.216, -3.905, -18.025], [-7.21, -8.653, -17.99], [-3.028, -1.57, -17.972], [-5.86, -1.584, -18.046], [-11.383, -11.051, -17.931], [-4.352, -3.986, -18.01], [-3.038, -6.32, -17.907], [-8.553, -11.022, -17.965], [-5.841, -6.264, -17.948], [-4.383, -8.702, -17.914], [-1.654, -3.964, -17.94], [-9.991, -8.685, -17.898], [-5.827, -11.054, -17.858], [-8.523, -6.336, -17.88], [-8.58, -1.581, -17.888], [-3.08, -3.248, -15.939], [-7.124, -0.919, -15.876], [-5.788, -3.273, -15.895], [-4.454, -0.9, -15.85], [-3.1, -7.916, -15.836], [-5.883, -7.881, -15.847], [-7.198, -5.577, -15.782], [-10.054, -10.434, -15.714], [-9.964, -5.652, -15.674], [-8.503, -3.273, -15.655], [-4.388, -5.562, -15.595], [-8.664, -8.025, -15.553], [-4.403, -10.288, -15.506], [-1.707, -0.967, -15.512], [-7.216, -10.383, -15.465], [-8.264, -0.357, -13.816], [-3.552, -1.742, -13.792], [-7.814, -6.682, -13.693], [-4.302, -7.274, -13.686], [-1.808, -3.934, -13.621], [-10.279, -8.921, -13.52], [-6.754, -3.019, -13.51], [-5.724, -0.425, -13.388], [-6.374, -8.691, -13.417], [-6.356, -10.298, -11.594], [-4.059, -0.062, -11.467], [-4.186, -6.004, -11.455], [-10.355, -10.458, -11.423], [-6.21, -4.52, -11.411], [-4.285, -11.583, -11.365], [-8.219, -5.965, -11.281], [-2.051, -4.726, -11.23], [-8.303, -1.313, -9.428], [-4.136, -1.348, -9.361], [-4.207, -7.336, -9.365], [-8.257, -7.337, -9.273], [-6.218, -2.908, -9.35], [-6.248, -8.982, -9.351], [-2.061, -2.91, -9.311], [-10.377, -8.838, -9.299], [-4.164, -5.928, -7.28], [-8.303, -0.02, -7.272], [-4.142, 0.001, -7.254], [-8.302, -5.903, -7.242], [-6.23, -4.535, -7.29], [-10.383, -10.49, -7.277], [-2.078, -4.556, -7.277], [-6.216, -10.506, -7.251], [-8.308, -7.283, -5.193], [-10.385, -8.88, -5.193], [-4.154, -7.283, -5.193], [-6.231, -8.88, -5.193], [-4.154, -1.363, -5.193], [-6.231, -2.96, -5.193], [-8.308, -1.363, -5.193], [-2.077, -2.96, -5.193], [-8.308, -5.92, -3.116], [-10.385, -10.478, -3.116], [-4.154, -5.92, -3.116], [-6.231, -10.478, -3.116], [-4.154, 0.0, -3.116], [-6.231, -4.557, -3.116], [-8.308, 0.0, -3.116], [-2.077, -4.557, -3.116], [-8.308, -7.283, -1.038], [-10.385, -8.88, -1.038], [-4.154, -7.283, -1.038], [-6.231, -8.88, -1.038], [-4.154, -1.363, -1.038], [-6.231, -2.96, -1.038], [-8.308, -1.363, -1.038], [-2.077, -2.96, -1.038], [-8.308, -5.92, 1.038], [-10.385, -10.478, 1.038], [-4.154, -5.92, 1.038], [-6.231, -10.478, 1.038], [-4.154, 0.0, 1.038], [-6.231, -4.557, 1.038], [-8.308, 0.0, 1.038], [-2.077, -4.557, 1.038], [-8.308, -7.283, 3.116], [-10.385, -8.88, 3.116], [-4.154, -7.283, 3.116], [-6.231, -8.88, 3.116], [-4.154, -1.363, 3.116], [-6.231, -2.96, 3.116], [-8.308, -1.363, 3.116], [-2.077, -2.96, 3.116], [-8.308, -5.92, 5.193], [-10.385, -10.478, 5.193], [-4.154, -5.92, 5.193], [-6.231, -10.478, 5.193], [-4.154, 0.0, 5.193], [-6.231, -4.557, 5.193], [-8.308, 0.0, 5.193], [-2.077, -4.557, 5.193], [-4.167, -7.296, 7.228], [-8.392, -1.395, 7.239], [-8.29, -7.296, 7.251], [-4.086, -1.416, 7.25], [-10.389, -8.832, 7.199], [-6.255, -2.927, 7.27], [-6.225, -8.921, 7.347], [-2.066, -3.125, 7.417], [-10.432, -10.661, 9.086], [-4.009, 0.125, 9.166], [-4.025, -5.883, 9.224], [-0.196, 0.023, 9.268], [-8.425, -5.905, 9.277], [-6.218, -4.661, 9.293], [-6.235, -10.207, 9.668], [-2.068, -4.462, 9.743], [-8.712, -1.704, 11.069], [-6.172, -2.816, 11.112], [-10.511, -9.297, 11.198], [-4.294, -7.326, 11.326], [-8.339, -7.579, 11.306], [-4.015, -1.011, 11.397], [-6.251, -8.823, 11.897], [-2.13, -1.703, 12.933], [-4.93, -11.104, 13.048], [-9.033, -4.165, 13.126], [-7.683, -11.027, 13.131], [-10.334, -6.544, 13.183], [-3.568, -4.125, 13.224], [-10.341, -11.18, 13.23], [-7.489, -6.572, 13.316], [-7.643, -1.696, 13.302], [-3.653, -8.765, 13.353], [-6.198, -4.158, 13.374], [-4.873, -6.358, 13.443], [-8.918, -8.837, 13.432], [-4.904, -1.762, 13.448], [-3.458, -1.072, 15.391], [-3.465, -5.843, 15.46], [-2.062, -3.426, 15.442], [-7.592, -8.202, 15.489], [-6.231, -10.538, 15.431], [-10.314, -8.192, 15.485], [-11.816, -10.547, 15.487], [-6.188, -1.058, 15.506], [-7.657, -3.425, 15.546], [-6.208, -5.818, 15.58], [-8.974, -5.878, 15.546], [-8.984, -10.591, 15.508], [-4.81, -3.5, 15.552], [-0.705, -1.13, 15.534], [-4.888, -8.218, 15.594], [-7.636, -9.807, 17.691], [-7.667, -0.352, 17.676], [-3.473, -2.691, 17.678], [-7.666, -5.062, 17.728], [-3.498, -7.451, 17.694], [-4.843, -9.808, 17.66], [-4.808, -0.304, 17.623], [-9.015, -2.705, 17.67], [-4.806, -5.036, 17.663], [-8.979, -7.437, 17.669], [-10.327, -9.828, 17.682], [-2.033, -0.335, 17.658], [-6.152, -2.702, 17.701], [-2.026, -5.079, 17.674], [-6.18, -7.431, 17.751], [-7.65, -11.468, 19.856], [-7.651, -2.021, 19.871], [-3.477, -4.37, 19.882], [-7.662, -6.721, 19.897], [-3.486, -9.112, 19.881], [-4.83, -11.458, 19.839], [-4.824, -2.022, 19.872], [-9.002, -4.362, 19.879], [-4.823, -6.75, 19.904], [-8.999, -9.1, 19.867], [-10.328, -11.501, 19.85], [-2.017, -1.989, 19.882], [-6.158, -4.375, 19.882], [-10.335, -6.736, 19.89], [-6.166, -9.099, 19.893], [-3.502, -1.289, 22.03], [-7.639, -3.685, 22.082], [-3.492, -6.04, 22.092], [-7.662, -8.388, 22.044], [-11.78, -10.795, 22.047], [-0.648, -1.355, 22.076], [-4.825, -3.67, 22.083], [-8.992, -6.069, 22.122], [-4.817, -8.444, 22.136], [-9.023, -10.799, 22.057], [-6.179, -1.33, 22.047], [-2.012, -3.67, 22.076], [-6.168, -6.031, 22.06], [-10.347, -8.406, 22.088], [-6.148, -10.789, 22.022]]}, "structure_relaxed_in_r2scan": {"lattice_angstrom": [[-8.308, 0.0, 0.0], [-4.154, -11.84, 0.0], [2.354, 3.47, 42.179]], "species": ["V", "V", "V", "Pd", "V", "Pd", "V", "Pd", "Pd", "Pd", "Pd", "Pd", "Pd", "Pd", "Pd", "V", "V", "Pd", "Pd", "V", "Pd", "V", "Pd", "Pd", "Pd", "Pd", "Pd", "Pd", "Pd", "In", "As", "As", "As", "As", "In", "In", "In", "Pd", "Pd", "As", "Ga", "Ga", "As", "As", "Ga", "Ga", "As", "As", "As", "As", "As", "In", "In", "In", "In", "Ga", "Ga", "Ga", "Ga", "As", "As", "As", "As", "As", "In", "As", "In", "As", "In", "As", "In", "Ga", "As", "Ga", "As", "Ga", "As", "Ga", "As", "As", "In", "As", "In", "As", "In", "As", "In", "Ga", "As", "Ga", "As", "Ga", "As", "Ga", "As", "As", "In", "As", "In", "As", "In", "As", "In", "Ga", "As", "Ga", "As", "Ga", "As", "Ga", "As", "As", "As", "As", "As", "In", "In", "In", "In", "As", "Ga", "Ga", "Ga", "Ga", "As", "As", "As", "As", "In", "In", "As", "As", "As", "Pd", "Pd", "In", "In", "Pd", "Pd", "Pd", "Pd", "Pd", "Pd", "Pd", "Pd", "V", "V", "V", "Pd", "Pd", "Pd", "Pd", "Pd", "Pd", "Pd", "Pd", "Pd", "Pd", "V", "V", "V", "V", "V", "Pd", "Pd", "Pd", "Pd", "Pd", "V", "V", "V", "V", "V", "Pd", "Pd", "Pd", "Pd", "Pd", "Pd", "Pd", "Pd", "Pd", "Pd", "V", "V", "V", "V", "V", "Pd", "Pd", "Pd", "Pd", "Pd", "Pd", "Pd", "Pd", "Pd", "Pd", "V", "V", "V", "V", "V", "Pd", "Pd", "Pd", "Pd", "Pd"], "cartesian_positions_angstrom": [[-7.22, -3.886, -18.05], [-7.197, -8.609, -18.02], [-3.043, -1.549, -17.97], [-5.871, -1.57, -18.041], [-11.389, -11.049, -17.899], [-4.338, -3.984, -18.002], [-3.033, -6.316, -17.889], [-8.553, -11.033, -17.978], [-5.84, -6.248, -17.938], [-4.399, -8.709, -17.875], [-1.644, -3.962, -17.927], [-10.002, -8.683, -17.901], [-5.822, -11.057, -17.866], [-8.539, -6.34, -17.897], [-8.585, -1.591, -17.876], [-3.066, -3.155, -15.979], [-7.125, -0.866, -15.876], [-5.822, -3.24, -15.937], [-4.462, -0.878, -15.825], [-3.09, -7.844, -15.892], [-5.897, -7.815, -15.806], [-7.259, -5.495, -15.818], [-10.031, -10.41, -15.742], [-9.95, -5.578, -15.682], [-8.55, -3.207, -15.58], [-4.39, -5.491, -15.602], [-8.727, -7.97, -15.539], [-4.387, -10.272, -15.483], [-1.707, -0.881, -15.542], [-7.221, -10.302, -15.523], [-8.28, -0.403, -13.811], [-3.458, -1.622, -13.755], [-7.726, -6.692, -13.742], [-4.28, -7.167, -13.723], [-1.986, -3.958, -13.626], [-10.395, -8.948, -13.564], [-6.702, -3.058, -13.536], [-5.743, -0.432, -13.345], [-6.288, -8.69, -13.386], [-6.352, -10.304, -11.574], [-4.045, -0.062, -11.492], [-4.194, -6.016, -11.454], [-10.385, -10.464, -11.448], [-6.197, -4.509, -11.388], [-4.297, -11.6, -11.38], [-8.174, -5.997, -11.33], [-2.027, -4.783, -11.235], [-8.311, -1.322, -9.42], [-4.135, -1.35, -9.37], [-4.198, -7.353, -9.359], [-8.244, -7.332, -9.278], [-6.221, -2.911, -9.332], [-6.246, -8.991, -9.336], [-2.062, -2.935, -9.339], [-10.353, -8.858, -9.314], [-4.161, -5.937, -7.288], [-8.305, -0.028, -7.281], [-4.141, -0.01, -7.266], [-8.302, -5.904, -7.25], [-6.228, -4.545, -7.28], [-10.382, -10.498, -7.275], [-2.081, -4.559, -7.279], [-6.218, -10.516, -7.236], [-8.308, -7.283, -5.193], [-10.385, -8.88, -5.193], [-4.154, -7.283, -5.193], [-6.231, -8.88, -5.193], [-4.154, -1.363, -5.193], [-6.231, -2.96, -5.193], [-8.308, -1.363, -5.193], [-2.077, -2.96, -5.193], [-8.308, -5.92, -3.116], [-10.385, -10.478, -3.116], [-4.154, -5.92, -3.116], [-6.231, -10.478, -3.116], [-4.154, 0.0, -3.116], [-6.231, -4.557, -3.116], [-8.308, 0.0, -3.116], [-2.077, -4.557, -3.116], [-8.308, -7.283, -1.038], [-10.385, -8.88, -1.038], [-4.154, -7.283, -1.038], [-6.231, -8.88, -1.038], [-4.154, -1.363, -1.038], [-6.231, -2.96, -1.038], [-8.308, -1.363, -1.038], [-2.077, -2.96, -1.038], [-8.308, -5.92, 1.038], [-10.385, -10.478, 1.038], [-4.154, -5.92, 1.038], [-6.231, -10.478, 1.038], [-4.154, 0.0, 1.038], [-6.231, -4.557, 1.038], [-8.308, 0.0, 1.038], [-2.077, -4.557, 1.038], [-8.308, -7.283, 3.116], [-10.385, -8.88, 3.116], [-4.154, -7.283, 3.116], [-6.231, -8.88, 3.116], [-4.154, -1.363, 3.116], [-6.231, -2.96, 3.116], [-8.308, -1.363, 3.116], [-2.077, -2.96, 3.116], [-8.308, -5.92, 5.193], [-10.385, -10.478, 5.193], [-4.154, -5.92, 5.193], [-6.231, -10.478, 5.193], [-4.154, 0.0, 5.193], [-6.231, -4.557, 5.193], [-8.308, 0.0, 5.193], [-2.077, -4.557, 5.193], [-4.181, -7.288, 7.231], [-8.401, -1.392, 7.236], [-8.295, -7.286, 7.248], [-4.086, -1.416, 7.252], [-10.397, -8.825, 7.212], [-6.261, -2.93, 7.285], [-6.235, -8.924, 7.363], [-2.067, -3.13, 7.419], [-10.449, -10.687, 9.056], [-4.01, 0.133, 9.182], [-4.026, -5.886, 9.256], [-0.23, 0.039, 9.274], [-8.45, -5.919, 9.308], [-6.236, -4.672, 9.296], [-6.246, -10.19, 9.674], [-2.079, -4.448, 9.732], [-8.726, -1.681, 11.056], [-6.174, -2.863, 11.149], [-10.445, -9.377, 11.206], [-4.144, -7.33, 11.347], [-8.341, -7.577, 11.328], [-4.064, -0.959, 11.451], [-6.184, -8.762, 11.975], [-2.141, -1.73, 12.949], [-4.883, -11.151, 13.067], [-9.042, -4.207, 13.152], [-7.626, -11.032, 13.162], [-10.332, -6.601, 13.126], [-3.561, -4.189, 13.224], [-10.3, -11.247, 13.226], [-7.509, -6.593, 13.352], [-7.641, -1.751, 13.283], [-3.606, -8.824, 13.352], [-6.194, -4.218, 13.395], [-4.902, -6.437, 13.442], [-8.884, -8.893, 13.433], [-4.893, -1.851, 13.464], [-3.453, -1.118, 15.396], [-3.456, -5.894, 15.417], [-2.066, -3.476, 15.441], [-7.572, -8.251, 15.484], [-6.216, -10.584, 15.445], [-10.291, -8.228, 15.469], [-11.794, -10.58, 15.471], [-6.173, -1.095, 15.484], [-7.645, -3.472, 15.535], [-6.188, -5.849, 15.583], [-8.973, -5.926, 15.583], [-8.961, -10.65, 15.523], [-4.78, -3.565, 15.561], [-0.691, -1.195, 15.569], [-4.886, -8.273, 15.57], [-7.629, -9.805, 17.685], [-7.655, -0.346, 17.655], [-3.464, -2.688, 17.676], [-7.667, -5.055, 17.718], [-3.482, -7.45, 17.662], [-4.83, -9.805, 17.646], [-4.806, -0.296, 17.601], [-9.016, -2.684, 17.631], [-4.788, -5.047, 17.664], [-8.978, -7.417, 17.642], [-10.328, -9.825, 17.663], [-2.038, -0.331, 17.653], [-6.152, -2.707, 17.688], [-2.045, -5.079, 17.658], [-6.179, -7.443, 17.724], [-7.653, -11.438, 19.848], [-7.651, -1.986, 19.852], [-3.468, -4.334, 19.881], [-7.662, -6.687, 19.88], [-3.477, -9.079, 19.864], [-4.83, -11.422, 19.831], [-4.829, -1.984, 19.857], [-9.009, -4.316, 19.854], [-4.826, -6.703, 19.88], [-8.999, -9.062, 19.856], [-10.338, -11.463, 19.837], [-2.023, -1.95, 19.871], [-6.157, -4.34, 19.873], [-10.346, -6.702, 19.872], [-6.168, -9.066, 19.876], [-3.508, -1.236, 22.023], [-7.65, -3.627, 22.062], [-3.487, -5.987, 22.084], [-7.664, -8.328, 22.025], [-11.78, -10.73, 22.048], [-0.647, -1.284, 22.06], [-4.821, -3.627, 22.098], [-9.006, -6.008, 22.105], [-4.812, -8.369, 22.098], [-9.037, -10.759, 22.065], [-6.196, -1.271, 22.029], [-2.025, -3.608, 22.077], [-6.18, -5.968, 22.05], [-10.355, -8.345, 22.075], [-6.162, -10.722, 22.017]]}}], "notes_on_the_results": {"notes": ["at electron barriers under 0.17 eV the Fermi level is inside r²SCAN's own conduction band, whose electrons may hold the barrier up", "in all of its cells the two crystals have mixed, so the interface isn't abrupt: the barrier there is that of the mixed layer found, and not of the contact's own crystal and face, and the interface energy includes the heat of that reaction, as far as this thin cell and short search let it go", "the search could add or remove atoms at the chemical potentials given, as if from a reservoir, and the interface energy includes what that gained; had the two crystals been their only source, with pure elements left over or the alloy's proportions shifted, the same cells would give 0.66 J/m², or less if those elements reacted in turn", "the calculated gap is 0.2 to 0.4 eV narrower than the measured one"]}, "run_times": ["structure search with the learned potential PET-MAD, 8 runs (100 to 208 atoms): 493 to 947 s each on 16 vCPUs (AMD EPYC, Intel Xeon).", "r²SCAN relaxation in our DFT code (100 atoms): 106 s on 16 vCPUs (AMD EPYC).", "r²SCAN single point in our DFT code (100 atoms): 793 s on 16 vCPUs (Intel Xeon).", "r²SCAN relaxation in our DFT code, 3 runs (194 to 208 atoms): 350 to 768 s each on 60 vCPUs (AMD EPYC).", "r²SCAN single point in our DFT code, 3 runs (194 to 208 atoms): 272 to 303 s each on 60 vCPUs (AMD EPYC)."]}